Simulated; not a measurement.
{"formula": "FeCr3(PO4)6", "space_group": "P1", "property": "plasma frequency and Fermi velocity", "method": {"name": "r²SCAN+U (U = 2.5 eV on Fe and 1 eV on Cr)", "program": "The DFT code and BoltzTraP2 26.3.1", "known_error": "In our tests on 28 metals, its plasma frequencies missed the measured ones by 13% in the median and were mostly too high, most of all in the magnets Fe and FeSn, at 1.7 and 2.6 times the measured."}, "notes": ["BoltzTraP2 interpolated the bands from 666 irreducible k-points. The sums over the Fermi surface are at 300 K, without spin–orbit coupling. The plasma frequency is Drude's, unscreened. All electrons are taken to have one mean free path λ, which isn't calculated. Correlations that make electrons heavier are left out.", "These figures depend on the U, and this method can leave a real Mott insulator metallic.", "These are the figures of the magnetic order that is given, and can change much with that order.", "The remaining notes are on the crystal's structure and ground state.", "r²SCAN+U can choose the wrong magnetic order, or give one to a crystal that really has none.", "With a U, an order of the d orbitals can distort a crystal far more than it really does."], "caution": "Some of these results are doubtful; see the notes after them.", "values": {"plasma_frequency_eV": 0.32, "rms_fermi_velocity_1e5_m_per_s": 0.56, "resistivity_times_mean_free_path_1e-16_ohm_m2": 293, "lowest_plasma_frequency_eV": 0.23, "highest_plasma_frequency_eV": 0.38, "resistivity_times_mean_free_path_along_best_axis_1e-16_ohm_m2": 212, "resistivity_times_mean_free_path_along_worst_axis_1e-16_ohm_m2": 473, "spin_polarisation_of_current_percent": 100}, "structure": {"cell": {"a": 8.216, "b": 8.237, "c": 8.579, "alpha": 61.45, "beta": 61.65, "gamma": 60.1}, "sites": [["Fe", "1a", 0, 0, 0], ["Cr", "1a", 0.2842, 0.2867, 0.1416], ["Cr", "1a", 0.5063, 0.5013, 0.4925], ["Cr", "1a", 0.7776, 0.7836, 0.6574], ["P", "1a", 0.1123, 0.6648, 0.8248], ["P", "1a", 0.1742, 0.6121, 0.3243], ["P", "1a", 0.3978, 0.1098, 0.8247], ["P", "1a", 0.6116, 0.8908, 0.3224], ["P", "1a", 0.667, 0.398, 0.8265], ["P", "1a", 0.8909, 0.1767, 0.3216], ["O", "1a", 0.0139, 0.6375, 0.5069], ["O", "1a", 0.0981, 0.16, 0.2911], ["O", "1a", 0.1172, 0.4736, 0.9871], ["O", "1a", 0.1315, 0.8225, 0.8502], ["O", "1a", 0.164, 0.456, 0.2831], ["O", "1a", 0.1701, 0.8031, 0.1629], ["O", "1a", 0.1952, 0.1333, 0.8456], ["O", "1a", 0.2662, 0.6273, 0.642], ["O", "1a", 0.38, 0.5314, 0.3463], ["O", "1a", 0.4107, 0.1269, 0.989], ["O", "1a", 0.4596, 0.0983, 0.2891], ["O", "1a", 0.4665, 0.4177, 0.9806], ["O", "1a", 0.4701, 0.2608, 0.6415], ["O", "1a", 0.53, 0.7454, 0.3455], ["O", "1a", 0.5456, 0.9027, 0.813], ["O", "1a", 0.6343, 0.4669, 0.6386], ["O", "1a", 0.6434, 0.8355, 0.5089], ["O", "1a", 0.7385, 0.5456, 0.8112], ["O", "1a", 0.7443, 0.3818, 0.3438], ["O", "1a", 0.8083, 0.8611, 0.1696], ["O", "1a", 0.8171, 0.1912, 0.8548], ["O", "1a", 0.8344, 0.0187, 0.5038], ["O", "1a", 0.8707, 0.1695, 0.1591], ["O", "1a", 0.9089, 0.7426, 0.7975]], "relaxed_in": "r²SCAN+U (U = 2.5 eV on Fe and 1 eV on Cr)", "starting_structure": "a calculated one from the Alexandria database"}, "ground_state": {"method": "r²SCAN+U", "program": "dft", "energy_above_hull_meV_per_atom": 94, "magnetic_order": "ferromagnetic"}, "notes_on_the_results": {"notes": ["The plasma frequency is 0.38 eV at 14° from b, 0.32 at 18° from a and 0.23 at 8° from the normal to the ab plane, with a root mean square of 0.32.", "The resistivity times λ is 212 × 10⁻¹⁶ Ω m² at 14° from b, 293 at 18° from a and 473 at 8° from the normal to the ab plane, with a harmonic mean of 293.", "The mean plasma frequency is 0.32 eV for the majority spin and 0.00 eV for the minority spin, which add in squares. In these sums the two spins have 0.15 and 0.00 states per eV and atom. With one relaxation time, the current's spin polarisation is 100%, in favour of the majority spin.", "In this method it has few carriers, whose number rests on a slight overlap of the bands, so these figures are only rough.", "The remaining notes are on the crystal's structure and ground state.", "The crystal's relaxation began in space group R3 with 34 atoms in the primitive cell, and didn't keep that symmetry.", "The crystal comes out as a metal with its U, which suits insulators: a U favours moments, and an order of charges or orbitals that would open a gap can be missed."]}, "run_times": {"this_property": ["r²SCAN+U single point with band energies, 6 runs (34 atoms, 6×6×6 k-mesh, spin-polarised): from 3.9 min (bands at 112 k-points) to 6.1 min (bands at 320 k-points) on 16 vCPUs (AMD EPYC), summing to 31 min.", "BoltzTraP2, band interpolation and Boltzmann transport, 3 runs (34 atoms, 14 bands): from 4 s (260 irreducible k-points) to 6 s (666 irreducible k-points) on 4 vCPUs (AMD EPYC), summing to 15 s.", "Together these used 8.2 vCPU-hours."]}}